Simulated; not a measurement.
{"formula": "In2AlMoO6", "space_group": "R3", "property": "electric field gradients and quadrupole couplings", "method": {"name": "r²SCAN+U (U = 2.7 eV on Mo)", "program": "our DFT code", "known_error": "In our tests on 74 crystals, none a known magnet or with a U, 83 quadrupole couplings lay typically 10% from the measured ones, but small ones can be far off, and in four salts with nearly degenerate d orbitals Fe's Mössbauer splittings were mostly 1.6 to 3 times too large."}, "notes": ["The gradients are for atoms at rest. Vzz is the tensor's principal value of largest size. A coupling is the size of eQVzz/h, for the isotope's tabulated quadrupole moment Q (Stone, IAEA, INDC(NDS)-0833, 2021). A site's number counts its element's sites in the structure's order.", "Spin–orbit coupling is left out, which can move the gradients at and beside In. In our tests it moved some heavy elements' by next to nothing, and Bi's in Bi₂Se₃ by over half.", "The gradients are those of the magnetic state, whose order, uneven filling of the orbitals or slight distortion can give a site a gradient or an asymmetry that the structure's symmetry forbids. Where it makes a site's atoms differ, the largest is given. An NQR line leaves out the hyperfine field of that order, which would split it.", "The remaining notes are on the crystal's structure and ground state.", "In r²SCAN+U, our DFT code puts Mo₂O₃, of which our lists have no measured sample, 0.2 eV per Mo below a mixture of Mo and MoO₂, with the metal at its fitted energy. VASP, whose U acts on other orbitals, puts it 0.1 eV above. So the energy of a reaction in which trivalent Mo changes its valence is unsure by a few tenths of an eV per Mo, which can bear on the energy above the hull.", "The gap in r²SCAN+U may be too narrow, but a U on Mo or W can also open a gap in a crystal that is really a metal.", "r²SCAN+U can choose the wrong magnetic order, or give one to a crystal that really has none."], "values": {"sites": {"In1": {"Vzz_1e21_V_per_m2": 11.4, "asymmetry": 0.0, "isotope": "115In", "quadrupole_coupling_size_MHz": 213, "highest_NQR_line_MHz": 35.4}, "In2": {"Vzz_1e21_V_per_m2": 6.05, "asymmetry": 0.0, "isotope": "115In", "quadrupole_coupling_size_MHz": 113, "highest_NQR_line_MHz": 18.8}, "Al": {"Vzz_1e21_V_per_m2": 0.165, "asymmetry": 0.01, "Vzz_axis": "along c", "isotope": "27Al", "quadrupole_coupling_size_MHz": 0.584, "highest_NQR_line_MHz": 0.175}, "Mo": {"Vzz_1e21_V_per_m2": 0.37, "asymmetry": 0.05, "isotope": "95Mo", "quadrupole_coupling_size_MHz": 0.195, "highest_NQR_line_MHz": 0.058}, "O1": {"Vzz_1e21_V_per_m2": -4.27, "asymmetry": 0.45, "isotope": "17O", "quadrupole_coupling_size_MHz": 2.64, "highest_NQR_line_MHz": 0.765}, "O2": {"Vzz_1e21_V_per_m2": -3.76, "asymmetry": 0.56, "isotope": "17O", "quadrupole_coupling_size_MHz": 2.33, "highest_NQR_line_MHz": 0.661}}}, "structure": {"cell": {"a": 5.308, "c": 13.938}, "sites": [["In", "3a", 0, 0, 0], ["In", "3a", 0, 0, 0.4982], ["Al", "3a", 0, 0, 0.7118], ["Mo", "3a", 0, 0, 0.2131], ["O", "9b", 0.0024, 0.3778, 0.4466], ["O", "9b", 0.061, 0.6882, 0.2873]], "relaxed_in": "r²SCAN+U (U = 2.7 eV on Mo)", "starting_structure": "a calculated one from the Alexandria database"}, "ground_state": {"method": "r²SCAN+U", "program": "our DFT code", "energy_above_hull_meV_per_atom": 61, "magnetic_order": "antiferromagnetic"}, "notes_on_the_results": {"notes": ["By Löwdin's projections, Al's p orbital along the axis of Vzz holds 0.43 electrons, and the two across it 0.43 each on average. These counts move charge from anions to cations, so they compare only between sites with like neighbours, and to about 0.03 electron. In our tests an imbalance of under 0.2 electron followed the gradient poorly."]}, "run_times": {"this_property": ["Our DFT code, r²SCAN+U single point with electric field gradients (20 atoms, 256 k-points, spin-polarised): 45 s on 16 vCPUs (AMD EPYC).", "Our DFT code, r²SCAN+U single point (20 atoms, 256 k-points, spin-polarised): 63 s on 16 vCPUs (AMD EPYC).", "Together these used 29 vCPU-minutes."]}}